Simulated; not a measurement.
{"material": "amorphous P₀.₆Ti₀.₄O₂.₃ on GaN", "family": "amorphous insulators on GaN and silicon carbide", "design": {"channel": "GaN", "host": "P", "guest": "Ti", "share": 0.4, "nitrogen": 0}, "what": "one periodic stack of amorphous P₀.₆Ti₀.₄O₂.₃ and GaN(0001), with two interfaces", "formula": "Ga120Ti13H18N120O85P20", "method": "Quenched from the melt with the learned potential PET-MAD, and partly relaxed in r²SCAN with the channel's inner planes held. The barriers use this stack's line-up, HSE06 edges for the channel, and dielectric-dependent PBE0 edges for the vibrating glass. The channel is two mirrored halves, whose backs are capped with hydrogen and face each other across a gap.", "check_against_measurements": {"summary": "Barriers for holes were compared with 18 photoemission values from three groups, mostly of simple oxides on GaN. A change of insulator within one group's values was 0.63 eV off, against 1.03 eV for predicting no change, but among the metal oxides alone it was hardly better than predicting no change. Barriers for electrons failed the same check (1.6 eV off, no better than no change), and oxynitrides, the interface's own dipole and the other properties are unchecked.", "properties": {"barrier for holes": {"bar": "missed, with an error in a change of 0.63 eV, where 0.5 was allowed and predicting no change gives 1.03", "least_change_taken_as_resolved": "0.65 eV"}}, "failed": {"barrier for electrons": "an error in a change of 1.63 eV, against a bar of 0.50 and 1.60 for predicting no change"}}, "known_limit": "Against 12 measured cases on GaN and SiC, ten of this method's conduction edges were within about 0.8 eV, as often high as low. MgO's was about 3 eV too low, and that of an oxide of Al and Ti 1.5 eV too high. So a change in the barrier for electrons between insulators was no better than predicting none.", "caveats": ["By our own rule, a cell is partly crystallised if its cations' strongest Bragg peak is over half a perfect crystal's. Glassy ones have 0.15 to 0.4 of it, and some lie between.", "The hybrid's gaps of these glasses can miss those of real films by about 2 eV either way. Silica's is 9.9 eV against a measured 8.9 (Afanas'ev and Stesmans, 2000), and MgO's barriers on GaN are 2.3 eV for holes and 0.1 for electrons, against a measured 1.2 and 2.8 (Supardan and colleagues, 2019)."], "quench_ps": 13.8, "partly_crystallised": false, "strongest_bragg_peak_of_the_cations": 0.263, "barriers_ev": {"electrons": 1.865, "holes": 1.285}, "r2scan_gap_at_one_k_point_ev": 2.059, "largest_force_left_ev_angstrom": 0.12, "structure_from_learned_potential": {"lattice_angstrom": [[9.567, 5.524, 0.0], [-9.567, 5.524, 0.0], [0.0, 0.0, 47.827]], "sites_fractional": [["Ga", 0.9999, 0.5028, 0.5859], ["Ga", 0.1665, 0.8395, 0.5921], ["Ga", 0.0036, 0.0092, 0.5885], ["Ga", 0.1678, 0.3375, 0.5854], ["Ga", 0.3402, 0.6716, 0.589], ["Ga", 0.3369, 0.1734, 0.5836], ["Ga", 0.5047, 0.5013, 0.5854], ["Ga", 0.6678, 0.8408, 0.5851], ["Ga", 0.5004, 0.0025, 0.584], ["Ga", 0.6653, 0.3342, 0.5851], ["Ga", 0.8302, 0.6729, 0.5862], ["Ga", 0.8295, 0.1659, 0.5875], ["N", 0.1704, 0.6706, 0.575], ["N", 0.3298, 0.9995, 0.574], ["N", 0.1668, 0.1706, 0.5727], ["N", 0.3364, 0.5026, 0.5741], ["N", 0.4986, 0.836, 0.5722], ["N", 0.5032, 0.3367, 0.571], ["N", 0.6655, 0.6725, 0.5723], ["N", 0.8368, 0.0049, 0.5728], ["N", 0.6678, 0.169, 0.5715], ["N", 0.8326, 0.5056, 0.5739], ["N", 0.0015, 0.8384, 0.5757], ["N", 0.9978, 0.3333, 0.5735], ["Ga", 0.1682, 0.668, 0.5336], ["Ga", 0.3318, 0.9985, 0.5327], ["Ga", 0.1656, 0.1666, 0.5321], ["Ga", 0.334, 0.5009, 0.5328], ["Ga", 0.4994, 0.833, 0.532], ["Ga", 0.5007, 0.3339, 0.5312], ["Ga", 0.6666, 0.6676, 0.5319], ["Ga", 0.8342, 0.0011, 0.5325], ["Ga", 0.6674, 0.1669, 0.5316], ["Ga", 0.8332, 0.5008, 0.5325], ["Ga", 0.0014, 0.8347, 0.5336], ["Ga", 0.9989, 0.3326, 0.5326], ["N", 0.0, 0.5, 0.519], ["N", 0.1667, 0.8333, 0.519], ["N", 0.0, 0.0, 0.519], ["N", 0.1667, 0.3333, 0.519], ["N", 0.3333, 0.6667, 0.519], ["N", 0.3333, 0.1667, 0.519], ["N", 0.5, 0.5, 0.519], ["N", 0.6667, 0.8333, 0.519], ["N", 0.5, 0.0, 0.519], ["N", 0.6667, 0.3333, 0.519], ["N", 0.8333, 0.6667, 0.519], ["N", 0.8333, 0.1667, 0.519], ["Ga", 0.0, 0.5, 0.478], ["Ga", 0.1667, 0.8333, 0.478], ["Ga", 0.0, 0.0, 0.478], ["Ga", 0.1667, 0.3333, 0.478], ["Ga", 0.3333, 0.6667, 0.478], ["Ga", 0.3333, 0.1667, 0.478], ["Ga", 0.5, 0.5, 0.478], ["Ga", 0.6667, 0.8333, 0.478], ["Ga", 0.5, 0.0, 0.478], ["Ga", 0.6667, 0.3333, 0.478], ["Ga", 0.8333, 0.6667, 0.478], ["Ga", 0.8333, 0.1667, 0.478], ["N", 0.1667, 0.6667, 0.4647], ["N", 0.3333, 1.0, 0.4647], ["N", 0.1667, 0.1667, 0.4647], ["N", 0.3333, 0.5, 0.4647], ["N", 0.5, 0.8333, 0.4647], ["N", 0.5, 0.3333, 0.4647], ["N", 0.6667, 0.6667, 0.4647], ["N", 0.8333, 1.0, 0.4647], ["N", 0.6667, 0.1667, 0.4647], ["N", 0.8333, 0.5, 0.4647], ["N", 0.0, 0.8333, 0.4647], ["N", 1.0, 0.3333, 0.4647], ["Ga", 0.1667, 0.6667, 0.4237], ["Ga", 0.3333, 1.0, 0.4237], ["Ga", 0.1667, 0.1667, 0.4237], ["Ga", 0.3333, 0.5, 0.4237], ["Ga", 0.5, 0.8333, 0.4237], ["Ga", 0.5, 0.3333, 0.4237], ["Ga", 0.6667, 0.6667, 0.4237], ["Ga", 0.8333, 1.0, 0.4237], ["Ga", 0.6667, 0.1667, 0.4237], ["Ga", 0.8333, 0.5, 0.4237], ["Ga", 0.0, 0.8333, 0.4237], ["Ga", 1.0, 0.3333, 0.4237], ["N", 0.0, 0.5, 0.4104], ["N", 0.1667, 0.8333, 0.4104], ["N", 0.0, 0.0, 0.4104], ["N", 0.1667, 0.3333, 0.4104], ["N", 0.3333, 0.6667, 0.4104], ["N", 0.3333, 0.1667, 0.4104], ["N", 0.5, 0.5, 0.4104], ["N", 0.6667, 0.8333, 0.4104], ["N", 0.5, 0.0, 0.4104], ["N", 0.6667, 0.3333, 0.4104], ["N", 0.8333, 0.6667, 0.4104], ["N", 0.8333, 0.1667, 0.4104], ["Ga", 0.0, 0.5, 0.3694], ["Ga", 0.1667, 0.8333, 0.3694], ["Ga", 0.0, 0.0, 0.3694], ["Ga", 0.1667, 0.3333, 0.3694], ["Ga", 0.3333, 0.6667, 0.3694], ["Ga", 0.3333, 0.1667, 0.3694], ["Ga", 0.5, 0.5, 0.3694], ["Ga", 0.6667, 0.8333, 0.3694], ["Ga", 0.5, 0.0, 0.3694], ["Ga", 0.6667, 0.3333, 0.3694], ["Ga", 0.8333, 0.6667, 0.3694], ["Ga", 0.8333, 0.1667, 0.3694], ["N", 0.1667, 0.6667, 0.356], ["N", 0.3333, 1.0, 0.356], ["N", 0.1667, 0.1667, 0.356], ["N", 0.3333, 0.5, 0.356], ["N", 0.5, 0.8333, 0.356], ["N", 0.5, 0.3333, 0.356], ["N", 0.6667, 0.6667, 0.356], ["N", 0.8333, 1.0, 0.356], ["N", 0.6667, 0.1667, 0.356], ["N", 0.8333, 0.5, 0.356], ["N", 0.0, 0.8333, 0.356], ["N", 1.0, 0.3333, 0.356], ["H", 0.3333, 1.0, 0.3347], ["H", 0.1667, 0.1667, 0.3347], ["H", 0.3333, 0.5, 0.3347], ["H", 0.5, 0.8333, 0.3347], ["H", 0.6667, 0.6667, 0.3347], ["H", 0.6667, 0.1667, 0.3347], ["H", 0.8333, 0.5, 0.3347], ["H", 0.0, 0.8333, 0.3347], ["H", 1.0, 0.3333, 0.3347], ["Ga", 0.9976, 0.4964, 0.0023], ["Ga", 0.1692, 0.8323, 0.0012], ["Ga", 0.0005, 0.9975, 0.9998], ["Ga", 0.1642, 0.3299, 0.0027], ["Ga", 0.329, 0.6614, 0.0004], ["Ga", 0.3349, 0.1603, 0.0002], ["Ga", 0.4995, 0.4986, 0.0015], ["Ga", 0.667, 0.8312, 0.0005], ["Ga", 0.4995, 0.9976, 0.002], ["Ga", 0.6649, 0.3341, 0.9992], ["Ga", 0.8308, 0.6642, 0.0007], ["Ga", 0.8309, 0.1651, 0.0003], ["N", 0.165, 0.6645, 0.0142], ["N", 0.3332, 0.9971, 0.0155], ["N", 0.1682, 0.1634, 0.0127], ["N", 0.3332, 0.4974, 0.0142], ["N", 0.4972, 0.828, 0.0132], ["N", 0.4971, 0.3295, 0.0136], ["N", 0.6661, 0.6665, 0.0144], ["N", 0.8355, 0.9993, 0.0134], ["N", 0.6647, 0.168, 0.0133], ["N", 0.8321, 0.498, 0.0137], ["N", 0.9994, 0.8302, 0.0127], ["N", 0.9956, 0.3283, 0.0149], ["Ga", 0.1669, 0.6668, 0.0547], ["Ga", 0.3334, 0.9999, 0.0552], ["Ga", 0.1672, 0.1658, 0.0541], ["Ga", 0.334, 0.5002, 0.0547], ["Ga", 0.4996, 0.8323, 0.0543], ["Ga", 0.4997, 0.3324, 0.0542], ["Ga", 0.6668, 0.667, 0.0546], ["Ga", 0.834, 0.0002, 0.0541], ["Ga", 0.6667, 0.1676, 0.0542], ["Ga", 0.8329, 0.4995, 0.0544], ["Ga", 0.9999, 0.8328, 0.0541], ["Ga", 0.9988, 0.3323, 0.0551], ["N", 0.0, 0.5, 0.0677], ["N", 0.1667, 0.8333, 0.0677], ["N", 0.0, 0.0, 0.0677], ["N", 0.1667, 0.3333, 0.0677], ["N", 0.3333, 0.6667, 0.0677], ["N", 0.3333, 0.1667, 0.0677], ["N", 0.5, 0.5, 0.0677], ["N", 0.6667, 0.8333, 0.0677], ["N", 0.5, 0.0, 0.0677], ["N", 0.6667, 0.3333, 0.0677], ["N", 0.8333, 0.6667, 0.0677], ["N", 0.8333, 0.1667, 0.0677], ["Ga", 0.0, 0.5, 0.1086], ["Ga", 0.1667, 0.8333, 0.1086], ["Ga", 0.0, 0.0, 0.1086], ["Ga", 0.1667, 0.3333, 0.1086], ["Ga", 0.3333, 0.6667, 0.1086], ["Ga", 0.3333, 0.1667, 0.1086], ["Ga", 0.5, 0.5, 0.1086], ["Ga", 0.6667, 0.8333, 0.1086], ["Ga", 0.5, 0.0, 0.1086], ["Ga", 0.6667, 0.3333, 0.1086], ["Ga", 0.8333, 0.6667, 0.1086], ["Ga", 0.8333, 0.1667, 0.1086], ["N", 0.1667, 0.6667, 0.122], ["N", 0.3333, 1.0, 0.122], ["N", 0.1667, 0.1667, 0.122], ["N", 0.3333, 0.5, 0.122], ["N", 0.5, 0.8333, 0.122], ["N", 0.5, 0.3333, 0.122], ["N", 0.6667, 0.6667, 0.122], ["N", 0.8333, 1.0, 0.122], ["N", 0.6667, 0.1667, 0.122], ["N", 0.8333, 0.5, 0.122], ["N", 0.0, 0.8333, 0.122], ["N", 1.0, 0.3333, 0.122], ["Ga", 0.1667, 0.6667, 0.1629], ["Ga", 0.3333, 1.0, 0.1629], ["Ga", 0.1667, 0.1667, 0.1629], ["Ga", 0.3333, 0.5, 0.1629], ["Ga", 0.5, 0.8333, 0.1629], ["Ga", 0.5, 0.3333, 0.1629], ["Ga", 0.6667, 0.6667, 0.1629], ["Ga", 0.8333, 1.0, 0.1629], ["Ga", 0.6667, 0.1667, 0.1629], ["Ga", 0.8333, 0.5, 0.1629], ["Ga", 0.0, 0.8333, 0.1629], ["Ga", 1.0, 0.3333, 0.1629], ["N", 0.0, 0.5, 0.1763], ["N", 0.1667, 0.8333, 0.1763], ["N", 0.0, 0.0, 0.1763], ["N", 0.1667, 0.3333, 0.1763], ["N", 0.3333, 0.6667, 0.1763], ["N", 0.3333, 0.1667, 0.1763], ["N", 0.5, 0.5, 0.1763], ["N", 0.6667, 0.8333, 0.1763], ["N", 0.5, 0.0, 0.1763], ["N", 0.6667, 0.3333, 0.1763], ["N", 0.8333, 0.6667, 0.1763], ["N", 0.8333, 0.1667, 0.1763], ["Ga", 0.0, 0.5, 0.2172], ["Ga", 0.1667, 0.8333, 0.2172], ["Ga", 0.0, 0.0, 0.2172], ["Ga", 0.1667, 0.3333, 0.2172], ["Ga", 0.3333, 0.6667, 0.2172], ["Ga", 0.3333, 0.1667, 0.2172], ["Ga", 0.5, 0.5, 0.2172], ["Ga", 0.6667, 0.8333, 0.2172], ["Ga", 0.5, 0.0, 0.2172], ["Ga", 0.6667, 0.3333, 0.2172], ["Ga", 0.8333, 0.6667, 0.2172], ["Ga", 0.8333, 0.1667, 0.2172], ["N", 0.1667, 0.6667, 0.2306], ["N", 0.3333, 1.0, 0.2306], ["N", 0.1667, 0.1667, 0.2306], ["N", 0.3333, 0.5, 0.2306], ["N", 0.5, 0.8333, 0.2306], ["N", 0.5, 0.3333, 0.2306], ["N", 0.6667, 0.6667, 0.2306], ["N", 0.8333, 1.0, 0.2306], ["N", 0.6667, 0.1667, 0.2306], ["N", 0.8333, 0.5, 0.2306], ["N", 0.0, 0.8333, 0.2306], ["N", 1.0, 0.3333, 0.2306], ["H", 0.3333, 1.0, 0.2519], ["H", 0.1667, 0.1667, 0.2519], ["H", 0.3333, 0.5, 0.2519], ["H", 0.5, 0.8333, 0.2519], ["H", 0.6667, 0.6667, 0.2519], ["H", 0.6667, 0.1667, 0.2519], ["H", 0.8333, 0.5, 0.2519], ["H", 0.0, 0.8333, 0.2519], ["H", 1.0, 0.3333, 0.2519], ["O", 0.9637, 0.4629, 0.6236], ["O", 0.513, 0.0277, 0.6228], ["O", 0.9103, 0.9182, 0.7973], ["P", 0.5437, 0.9927, 0.7342], ["O", 0.3881, 0.3413, 0.9041], ["Ti", 0.0784, 0.3236, 0.8474], ["O", 0.5292, 0.506, 0.9635], ["O", 0.1613, 0.1682, 0.9257], ["P", 0.3449, 0.9865, 0.9521], ["O", 0.6802, 0.0353, 0.7152], ["O", 0.4781, 0.9877, 0.9633], ["O", 0.2296, 0.4025, 0.824], ["P", 0.6624, 0.5099, 0.9514], ["O", 0.9517, 0.3792, 0.8404], ["P", 0.2593, 0.1107, 0.6407], ["O", 0.6157, 0.1172, 0.7566], ["P", 0.1946, 0.9213, 0.8069], ["O", 0.0396, 0.9175, 0.9116], ["Ti", 0.337, 0.8747, 0.8884], ["O", 0.6955, 0.7595, 0.829], ["Ti", 0.4325, 0.9931, 0.6774], ["O", 0.8339, 0.6029, 0.7097], ["O", 0.1569, 0.9797, 0.8318], ["O", 0.8782, 0.434, 0.68], ["O", 0.2336, 0.841, 0.6772], ["O", 0.284, 0.608, 0.9628], ["O", 0.0535, 0.7884, 0.7964], ["P", 0.7639, 0.9571, 0.7087], ["O", 0.6103, 0.656, 0.6594], ["O", 0.02, 0.4873, 0.9641], ["O", 0.6106, 0.9581, 0.9094], ["O", 0.6177, 0.1504, 0.666], ["O", 0.7816, 0.1723, 0.626], ["O", 0.474, 0.4894, 0.8063], ["Ti", 0.8712, 0.9613, 0.7545], ["P", 0.3622, 0.1852, 0.7829], ["P", 0.2412, 0.2333, 0.8966], ["O", 0.6433, 0.2936, 0.6231], ["O", 0.2132, 0.856, 0.9634], ["O", 0.4585, 0.0348, 0.7152], ["P", 0.0708, 0.2073, 0.6419], ["O", 0.2424, 0.1139, 0.8808], ["O", 0.1562, 0.3447, 0.6252], ["O", 0.1618, 0.5096, 0.871], ["O", 0.4309, 0.2368, 0.7563], ["O", 0.3511, 0.2286, 0.6207], ["P", 0.7045, 0.1174, 0.7826], ["Ti", 0.9969, 0.415, 0.6553], ["O", 0.7946, 0.1454, 0.9628], ["P", 0.9175, 0.79, 0.7851], ["O", 0.9435, 0.8366, 0.7543], ["Ti", 0.4945, 0.0656, 0.8295], ["O", 0.277, 0.252, 0.7954], ["O", 0.311, 0.8928, 0.8122], ["P", 0.2356, 0.5614, 0.8981], ["P", 0.3172, 0.4153, 0.7973], ["O", 0.8073, 0.0698, 0.7735], ["O", 0.6295, 0.7482, 0.8953], ["P", 0.1393, 0.7232, 0.6582], ["O", 0.7244, 0.5136, 0.6613], ["O", 0.1503, 0.2773, 0.8812], ["P", 0.6047, 0.864, 0.8842], ["Ti", 0.1018, 0.9345, 0.8714], ["O", 0.1577, 0.984, 0.6235], ["O", 0.16, 0.8134, 0.8749], ["O", 0.7176, 0.847, 0.7337], ["Ti", 0.7903, 0.3556, 0.8273], ["O", 0.4761, 0.8553, 0.747], ["O", 0.3454, 0.0961, 0.6633], ["O", 0.2324, 0.0246, 0.7813], ["O", 0.6528, 0.2071, 0.8444], ["O", 0.1701, 0.1662, 0.6577], ["O", 0.4808, 0.866, 0.6725], ["O", 0.0237, 0.9886, 0.9615], ["O", 0.9165, 0.0573, 0.7204], ["O", 0.6571, 0.5208, 0.9198], ["P", 0.8535, 0.5608, 0.6821], ["O", 0.7794, 0.2692, 0.7917], ["O", 0.7918, 0.653, 0.7909], ["O", 0.3698, 0.558, 0.9017], ["O", 0.5631, 0.5249, 0.8611], ["O", 0.1443, 0.3454, 0.9648], ["O", 0.3489, 0.9819, 0.9203], ["O", 0.8082, 0.696, 0.6246], ["O", 0.6746, 0.8524, 0.9626], ["O", 0.665, 0.3776, 0.9614], ["O", 0.9678, 0.1387, 0.8374], ["O", 0.6076, 0.0181, 0.805], ["O", 0.9766, 0.0885, 0.6226], ["O", 0.2581, 0.7017, 0.9082], ["P", 0.6421, 0.1634, 0.6345], ["Ti", 0.8419, 0.9422, 0.8381], ["O", 0.3468, 0.1204, 0.9624], ["O", 0.1313, 0.4569, 0.9219], ["O", 0.2814, 0.464, 0.7722], ["O", 0.1463, 0.5893, 0.6655], ["O", 0.4595, 0.8106, 0.8716], ["Ti", 0.7309, 0.9979, 0.9406], ["P", 0.026, 0.0193, 0.9304], ["P", 0.676, 0.5937, 0.6409], ["O", 0.5658, 0.4886, 0.6212], ["O", 0.8974, 0.031, 0.923], ["O", 0.6747, 0.8784, 0.6223], ["O", 0.9829, 0.6848, 0.6654], ["O", 0.4501, 0.1804, 0.808], ["O", 0.164, 0.7537, 0.6272], ["P", 0.1468, 0.4776, 0.954], ["O", 0.7194, 0.96, 0.8636], ["O", 0.0012, 0.2472, 0.665], ["O", 0.9238, 0.8787, 0.8604], ["O", 0.4011, 0.6819, 0.6253], ["Ti", 0.5294, 0.5413, 0.8952], ["Ti", 0.6457, 0.5809, 0.8242], ["Ti", 0.5495, 0.7831, 0.6476], ["O", 0.4151, 0.015, 0.8627], ["O", 0.7489, 0.9106, 0.6797], ["O", 0.7956, 0.6401, 0.9627], ["O", 0.7476, 0.4898, 0.8316]]}, "structure_after_r2scan": {"lattice_angstrom": [[9.567, 5.524, 0.0], [-9.567, 5.524, 0.0], [0.0, 0.0, 47.827]], "sites_fractional": [["Ga", 0.9996, 0.5008, 0.5864], ["Ga", 0.1655, 0.8382, 0.5921], ["Ga", 0.0007, 0.0061, 0.5878], ["Ga", 0.1664, 0.3344, 0.5854], ["Ga", 0.3378, 0.6685, 0.5884], ["Ga", 0.3351, 0.171, 0.5835], ["Ga", 0.504, 0.4994, 0.5855], ["Ga", 0.6661, 0.8383, 0.5849], ["Ga", 0.4988, 0.0005, 0.5837], ["Ga", 0.6638, 0.3322, 0.5852], ["Ga", 0.8294, 0.6711, 0.5865], ["Ga", 0.8279, 0.1646, 0.587], ["N", 0.1687, 0.6686, 0.5747], ["N", 0.3287, 0.998, 0.5737], ["N", 0.1652, 0.1679, 0.5725], ["N", 0.3353, 0.4997, 0.574], ["N", 0.4971, 0.8339, 0.5721], ["N", 0.5019, 0.3349, 0.5711], ["N", 0.6649, 0.6705, 0.5723], ["N", 0.8343, 0.0031, 0.5726], ["N", 0.6663, 0.1675, 0.5713], ["N", 0.8321, 0.5038, 0.5742], ["N", 0.0002, 0.8364, 0.5755], ["N", 0.9971, 0.3316, 0.5734], ["Ga", 0.1678, 0.6677, 0.5336], ["Ga", 0.3316, 0.9983, 0.5327], ["Ga", 0.1656, 0.1665, 0.5321], ["Ga", 0.3339, 0.5005, 0.5328], ["Ga", 0.4993, 0.8328, 0.532], ["Ga", 0.5007, 0.3338, 0.5313], ["Ga", 0.6666, 0.6674, 0.532], ["Ga", 0.8338, 0.0009, 0.5324], ["Ga", 0.6672, 0.1668, 0.5315], ["Ga", 0.8333, 0.5007, 0.5328], ["Ga", 0.0012, 0.8343, 0.5336], ["Ga", 0.999, 0.3326, 0.5326], ["N", 0.0, 0.5, 0.519], ["N", 0.1667, 0.8333, 0.519], ["N", 0.0, 0.0, 0.519], ["N", 0.1667, 0.3333, 0.519], ["N", 0.3333, 0.6667, 0.519], ["N", 0.3333, 0.1667, 0.519], ["N", 0.5, 0.5, 0.519], ["N", 0.6667, 0.8333, 0.519], ["N", 0.5, 0.0, 0.519], ["N", 0.6667, 0.3333, 0.519], ["N", 0.8333, 0.6667, 0.519], ["N", 0.8333, 0.1667, 0.519], ["Ga", 0.0, 0.5, 0.478], ["Ga", 0.1667, 0.8333, 0.478], ["Ga", 0.0, 0.0, 0.478], ["Ga", 0.1667, 0.3333, 0.478], ["Ga", 0.3333, 0.6667, 0.478], ["Ga", 0.3333, 0.1667, 0.478], ["Ga", 0.5, 0.5, 0.478], ["Ga", 0.6667, 0.8333, 0.478], ["Ga", 0.5, 0.0, 0.478], ["Ga", 0.6667, 0.3333, 0.478], ["Ga", 0.8333, 0.6667, 0.478], ["Ga", 0.8333, 0.1667, 0.478], ["N", 0.1667, 0.6667, 0.4647], ["N", 0.3333, 1.0, 0.4647], ["N", 0.1667, 0.1667, 0.4647], ["N", 0.3333, 0.5, 0.4647], ["N", 0.5, 0.8333, 0.4647], ["N", 0.5, 0.3333, 0.4647], ["N", 0.6667, 0.6667, 0.4647], ["N", 0.8333, 1.0, 0.4647], ["N", 0.6667, 0.1667, 0.4647], ["N", 0.8333, 0.5, 0.4647], ["N", 0.0, 0.8333, 0.4647], ["N", 1.0, 0.3333, 0.4647], ["Ga", 0.1667, 0.6667, 0.4237], ["Ga", 0.3333, 1.0, 0.4237], ["Ga", 0.1667, 0.1667, 0.4237], ["Ga", 0.3333, 0.5, 0.4237], ["Ga", 0.5, 0.8333, 0.4237], ["Ga", 0.5, 0.3333, 0.4237], ["Ga", 0.6667, 0.6667, 0.4237], ["Ga", 0.8333, 1.0, 0.4237], ["Ga", 0.6667, 0.1667, 0.4237], ["Ga", 0.8333, 0.5, 0.4237], ["Ga", 0.0, 0.8333, 0.4237], ["Ga", 1.0, 0.3333, 0.4237], ["N", 0.0, 0.5, 0.4104], ["N", 0.1667, 0.8333, 0.4104], ["N", 0.0, 0.0, 0.4104], ["N", 0.1667, 0.3333, 0.4104], ["N", 0.3333, 0.6667, 0.4104], ["N", 0.3333, 0.1667, 0.4104], ["N", 0.5, 0.5, 0.4104], ["N", 0.6667, 0.8333, 0.4104], ["N", 0.5, 0.0, 0.4104], ["N", 0.6667, 0.3333, 0.4104], ["N", 0.8333, 0.6667, 0.4104], ["N", 0.8333, 0.1667, 0.4104], ["Ga", 0.0, 0.5, 0.3694], ["Ga", 0.1667, 0.8333, 0.3694], ["Ga", 0.0, 0.0, 0.3694], ["Ga", 0.1667, 0.3333, 0.3694], ["Ga", 0.3333, 0.6667, 0.3694], ["Ga", 0.3333, 0.1667, 0.3694], ["Ga", 0.5, 0.5, 0.3694], ["Ga", 0.6667, 0.8333, 0.3694], ["Ga", 0.5, 0.0, 0.3694], ["Ga", 0.6667, 0.3333, 0.3694], ["Ga", 0.8333, 0.6667, 0.3694], ["Ga", 0.8333, 0.1667, 0.3694], ["N", 0.1667, 0.6667, 0.356], ["N", 0.3333, 1.0, 0.356], ["N", 0.1667, 0.1667, 0.356], ["N", 0.3333, 0.5, 0.356], ["N", 0.5, 0.8333, 0.356], ["N", 0.5, 0.3333, 0.356], ["N", 0.6667, 0.6667, 0.356], ["N", 0.8333, 1.0, 0.356], ["N", 0.6667, 0.1667, 0.356], ["N", 0.8333, 0.5, 0.356], ["N", 0.0, 0.8333, 0.356], ["N", 1.0, 0.3333, 0.356], ["H", 0.3333, 1.0, 0.3347], ["H", 0.1667, 0.1667, 0.3347], ["H", 0.3333, 0.5, 0.3347], ["H", 0.5, 0.8333, 0.3347], ["H", 0.6667, 0.6667, 0.3347], ["H", 0.6667, 0.1667, 0.3347], ["H", 0.8333, 0.5, 0.3347], ["H", 0.0, 0.8333, 0.3347], ["H", 1.0, 0.3333, 0.3347], ["Ga", 0.9992, 0.4981, 0.0019], ["Ga", 0.1706, 0.8339, 0.0005], ["Ga", 0.0016, 0.9991, 0.9995], ["Ga", 0.1655, 0.3318, 0.0022], ["Ga", 0.3307, 0.6632, 0.0002], ["Ga", 0.3361, 0.1622, 0.9999], ["Ga", 0.501, 0.5002, 0.001], ["Ga", 0.6684, 0.833, 0.0001], ["Ga", 0.5004, 0.9992, 0.0017], ["Ga", 0.666, 0.3355, 0.9988], ["Ga", 0.8319, 0.6655, 0.0003], ["Ga", 0.8316, 0.1662, 0.9999], ["N", 0.1666, 0.6665, 0.014], ["N", 0.3341, 0.9985, 0.0153], ["N", 0.1693, 0.1652, 0.0125], ["N", 0.3348, 0.4991, 0.014], ["N", 0.4987, 0.8299, 0.013], ["N", 0.4985, 0.3311, 0.0133], ["N", 0.6674, 0.668, 0.0142], ["N", 0.8366, 0.0007, 0.0132], ["N", 0.6656, 0.1694, 0.0131], ["N", 0.8335, 0.4992, 0.0135], ["N", 0.0008, 0.8317, 0.0124], ["N", 0.997, 0.3298, 0.0146], ["Ga", 0.167, 0.6671, 0.0545], ["Ga", 0.3334, 1.0, 0.055], ["Ga", 0.1673, 0.1662, 0.054], ["Ga", 0.3341, 0.5003, 0.0546], ["Ga", 0.4997, 0.8325, 0.0541], ["Ga", 0.4998, 0.3326, 0.0541], ["Ga", 0.6669, 0.6672, 0.0545], ["Ga", 0.834, 0.0003, 0.054], ["Ga", 0.6667, 0.1678, 0.0541], ["Ga", 0.833, 0.4997, 0.0542], ["Ga", 0.0001, 0.8329, 0.0538], ["Ga", 0.9989, 0.3324, 0.0548], ["N", 0.0, 0.5, 0.0677], ["N", 0.1667, 0.8333, 0.0677], ["N", 0.0, 0.0, 0.0677], ["N", 0.1667, 0.3333, 0.0677], ["N", 0.3333, 0.6667, 0.0677], ["N", 0.3333, 0.1667, 0.0677], ["N", 0.5, 0.5, 0.0677], ["N", 0.6667, 0.8333, 0.0677], ["N", 0.5, 0.0, 0.0677], ["N", 0.6667, 0.3333, 0.0677], ["N", 0.8333, 0.6667, 0.0677], ["N", 0.8333, 0.1667, 0.0677], ["Ga", 0.0, 0.5, 0.1086], ["Ga", 0.1667, 0.8333, 0.1086], ["Ga", 0.0, 0.0, 0.1086], ["Ga", 0.1667, 0.3333, 0.1086], ["Ga", 0.3333, 0.6667, 0.1086], ["Ga", 0.3333, 0.1667, 0.1086], ["Ga", 0.5, 0.5, 0.1086], ["Ga", 0.6667, 0.8333, 0.1086], ["Ga", 0.5, 0.0, 0.1086], ["Ga", 0.6667, 0.3333, 0.1086], ["Ga", 0.8333, 0.6667, 0.1086], ["Ga", 0.8333, 0.1667, 0.1086], ["N", 0.1667, 0.6667, 0.122], ["N", 0.3333, 1.0, 0.122], ["N", 0.1667, 0.1667, 0.122], ["N", 0.3333, 0.5, 0.122], ["N", 0.5, 0.8333, 0.122], ["N", 0.5, 0.3333, 0.122], ["N", 0.6667, 0.6667, 0.122], ["N", 0.8333, 1.0, 0.122], ["N", 0.6667, 0.1667, 0.122], ["N", 0.8333, 0.5, 0.122], ["N", 0.0, 0.8333, 0.122], ["N", 1.0, 0.3333, 0.122], ["Ga", 0.1667, 0.6667, 0.1629], ["Ga", 0.3333, 1.0, 0.1629], ["Ga", 0.1667, 0.1667, 0.1629], ["Ga", 0.3333, 0.5, 0.1629], ["Ga", 0.5, 0.8333, 0.1629], ["Ga", 0.5, 0.3333, 0.1629], ["Ga", 0.6667, 0.6667, 0.1629], ["Ga", 0.8333, 1.0, 0.1629], ["Ga", 0.6667, 0.1667, 0.1629], ["Ga", 0.8333, 0.5, 0.1629], ["Ga", 0.0, 0.8333, 0.1629], ["Ga", 1.0, 0.3333, 0.1629], ["N", 0.0, 0.5, 0.1763], ["N", 0.1667, 0.8333, 0.1763], ["N", 0.0, 0.0, 0.1763], ["N", 0.1667, 0.3333, 0.1763], ["N", 0.3333, 0.6667, 0.1763], ["N", 0.3333, 0.1667, 0.1763], ["N", 0.5, 0.5, 0.1763], ["N", 0.6667, 0.8333, 0.1763], ["N", 0.5, 0.0, 0.1763], ["N", 0.6667, 0.3333, 0.1763], ["N", 0.8333, 0.6667, 0.1763], ["N", 0.8333, 0.1667, 0.1763], ["Ga", 0.0, 0.5, 0.2172], ["Ga", 0.1667, 0.8333, 0.2172], ["Ga", 0.0, 0.0, 0.2172], ["Ga", 0.1667, 0.3333, 0.2172], ["Ga", 0.3333, 0.6667, 0.2172], ["Ga", 0.3333, 0.1667, 0.2172], ["Ga", 0.5, 0.5, 0.2172], ["Ga", 0.6667, 0.8333, 0.2172], ["Ga", 0.5, 0.0, 0.2172], ["Ga", 0.6667, 0.3333, 0.2172], ["Ga", 0.8333, 0.6667, 0.2172], ["Ga", 0.8333, 0.1667, 0.2172], ["N", 0.1667, 0.6667, 0.2306], ["N", 0.3333, 1.0, 0.2306], ["N", 0.1667, 0.1667, 0.2306], ["N", 0.3333, 0.5, 0.2306], ["N", 0.5, 0.8333, 0.2306], ["N", 0.5, 0.3333, 0.2306], ["N", 0.6667, 0.6667, 0.2306], ["N", 0.8333, 1.0, 0.2306], ["N", 0.6667, 0.1667, 0.2306], ["N", 0.8333, 0.5, 0.2306], ["N", 0.0, 0.8333, 0.2306], ["N", 1.0, 0.3333, 0.2306], ["H", 0.3333, 1.0, 0.2519], ["H", 0.1667, 0.1667, 0.2519], ["H", 0.3333, 0.5, 0.2519], ["H", 0.5, 0.8333, 0.2519], ["H", 0.6667, 0.6667, 0.2519], ["H", 0.6667, 0.1667, 0.2519], ["H", 0.8333, 0.5, 0.2519], ["H", 0.0, 0.8333, 0.2519], ["H", 1.0, 0.3333, 0.2519], ["O", 0.9664, 0.4525, 0.6239], ["O", 0.5096, 0.0244, 0.6224], ["O", 0.9163, 0.9284, 0.7972], ["P", 0.5485, 0.9937, 0.7338], ["O", 0.3907, 0.3453, 0.9041], ["Ti", 0.0846, 0.3308, 0.8473], ["O", 0.5314, 0.508, 0.9629], ["O", 0.1613, 0.1724, 0.9254], ["P", 0.3478, 0.991, 0.9516], ["O", 0.6806, 0.0355, 0.7134], ["O", 0.4803, 0.9911, 0.963], ["O", 0.2366, 0.4103, 0.8241], ["P", 0.6644, 0.5114, 0.951], ["O", 0.959, 0.386, 0.8386], ["P", 0.2608, 0.1059, 0.6407], ["O", 0.6223, 0.1234, 0.7549], ["P", 0.1992, 0.9308, 0.8072], ["O", 0.043, 0.9219, 0.9114], ["Ti", 0.3488, 0.8847, 0.8876], ["O", 0.6992, 0.767, 0.8284], ["Ti", 0.4334, 0.9885, 0.6774], ["O", 0.8306, 0.5924, 0.7103], ["O", 0.1637, 0.9914, 0.8319], ["O", 0.8753, 0.4258, 0.6798], ["O", 0.2352, 0.838, 0.6758], ["O", 0.2885, 0.6144, 0.9624], ["O", 0.0569, 0.7969, 0.797], ["P", 0.7708, 0.9629, 0.7079], ["O", 0.6097, 0.6517, 0.6598], ["O", 0.0238, 0.4918, 0.9636], ["O", 0.6119, 0.9601, 0.9088], ["O", 0.6171, 0.1452, 0.6656], ["O", 0.7772, 0.1631, 0.6252], ["O", 0.4802, 0.4959, 0.8054], ["Ti", 0.8818, 0.9741, 0.7539], ["P", 0.3641, 0.1922, 0.782], ["P", 0.2435, 0.2391, 0.8966], ["O", 0.6441, 0.2901, 0.623], ["O", 0.2152, 0.8603, 0.9627], ["O", 0.4561, 0.0284, 0.7152], ["P", 0.069, 0.198, 0.6418], ["O", 0.2423, 0.1203, 0.8801], ["O", 0.156, 0.3345, 0.6251], ["O", 0.1636, 0.5198, 0.8706], ["O", 0.43, 0.2408, 0.755], ["O", 0.3496, 0.2248, 0.6207], ["P", 0.7107, 0.1279, 0.7813], ["Ti", 0.9984, 0.4086, 0.6563], ["O", 0.797, 0.1478, 0.9624], ["P", 0.9234, 0.8003, 0.7849], ["O", 0.9546, 0.8499, 0.7542], ["Ti", 0.5013, 0.0772, 0.8285], ["O", 0.2803, 0.261, 0.7941], ["O", 0.3157, 0.9018, 0.8118], ["P", 0.2405, 0.5698, 0.8975], ["P", 0.323, 0.4242, 0.7971], ["O", 0.8144, 0.0809, 0.7729], ["O", 0.6351, 0.7526, 0.8944], ["P", 0.1373, 0.7164, 0.658], ["O", 0.7258, 0.5103, 0.6612], ["O", 0.1558, 0.2878, 0.8814], ["P", 0.6104, 0.8685, 0.8835], ["Ti", 0.1056, 0.938, 0.8715], ["O", 0.1626, 0.9785, 0.6235], ["O", 0.1721, 0.8229, 0.8738], ["O", 0.7295, 0.8561, 0.7334], ["Ti", 0.7998, 0.3688, 0.8256], ["O", 0.4878, 0.8584, 0.7472], ["O", 0.3492, 0.0942, 0.663], ["O", 0.2342, 0.0318, 0.7812], ["O", 0.6605, 0.2214, 0.8424], ["O", 0.1675, 0.156, 0.6577], ["O", 0.4829, 0.8623, 0.672], ["O", 0.0239, 0.9925, 0.9612], ["O", 0.9217, 0.0683, 0.7198], ["O", 0.6604, 0.5233, 0.9194], ["P", 0.8521, 0.5532, 0.6827], ["O", 0.7842, 0.2807, 0.7899], ["O", 0.7951, 0.6639, 0.7895], ["O", 0.3733, 0.5625, 0.9], ["O", 0.5671, 0.5275, 0.8605], ["O", 0.1494, 0.3512, 0.9642], ["O", 0.3531, 0.9894, 0.9199], ["O", 0.8077, 0.6945, 0.6248], ["O", 0.6767, 0.8549, 0.9622], ["O", 0.6661, 0.3784, 0.9608], ["O", 0.9764, 0.1456, 0.8376], ["O", 0.6121, 0.0296, 0.8037], ["O", 0.9753, 0.0792, 0.6225], ["O", 0.2689, 0.7115, 0.9079], ["P", 0.6405, 0.1584, 0.6342], ["Ti", 0.8494, 0.9493, 0.8381], ["O", 0.3497, 0.1247, 0.9621], ["O", 0.1375, 0.4655, 0.9215], ["O", 0.2868, 0.4766, 0.7725], ["O", 0.1469, 0.5843, 0.6656], ["O", 0.467, 0.8164, 0.87], ["Ti", 0.732, 0.0002, 0.9403], ["P", 0.0268, 0.0227, 0.9301], ["P", 0.6768, 0.591, 0.6412], ["O", 0.5674, 0.4871, 0.6212], ["O", 0.8975, 0.0322, 0.9222], ["O", 0.6663, 0.8666, 0.6223], ["O", 0.9823, 0.6782, 0.6661], ["O", 0.4552, 0.1903, 0.8067], ["O", 0.1549, 0.7415, 0.6268], ["P", 0.1516, 0.4836, 0.9537], ["O", 0.7275, 0.9679, 0.8637], ["O", 0.9979, 0.2374, 0.6645], ["O", 0.9277, 0.8788, 0.8596], ["O", 0.3926, 0.6721, 0.6249], ["Ti", 0.5335, 0.5453, 0.8945], ["Ti", 0.6517, 0.5902, 0.8236], ["Ti", 0.54, 0.7703, 0.6472], ["O", 0.4279, 0.0268, 0.8625], ["O", 0.7593, 0.9135, 0.6793], ["O", 0.7981, 0.6409, 0.9623], ["O", 0.7606, 0.5054, 0.8303]]}, "definitions": "The barrier for holes is the channel's valence edge less the insulator's, and that for electrons is the insulator's conduction edge less the channel's. By our own rule, the glass's valence edge passes over one filled level for every 20 anions, which in oxides usually puts it 0.2 to 0.7 eV under the highest, and with nitrogen can put it further. Its conduction edge passes over up to as many empty levels that are spread over fewer than ten atoms.", "run_times": ["r²SCAN and HSE06 on the channel's crystal (4 atoms): 11 s on 16 vCPUs (Intel Xeon).", "melt, quench and vibrations of the glass with PET-MAD, 6 runs (109 atoms): 1,399 to 1,584 s each on 4 vCPUs (AMD EPYC, Intel Xeon).", "r²SCAN relaxation of the glass in the DFT code, 6 runs (109 atoms): 301 to 1,093 s each on 16 vCPUs (AMD EPYC, Intel Xeon).", "levels of the glass in the DFT code, once with HSE06 and twice with dielectric-dependent PBE0, 6 runs (109 atoms): 375 to 1,435 s each on 16 vCPUs (AMD EPYC, Intel Xeon).", "melt and quench of the insulator on the channel with PET-MAD, 10 runs (286 atoms): 1,087 to 2,784 s each on 16 vCPUs (AMD EPYC, Intel Xeon).", "r²SCAN relaxation of the stack in the DFT code, 10 runs (376 atoms): 444 to 765 s each on 16 vCPUs (AMD EPYC, Intel Xeon)."]}